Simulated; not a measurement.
{"formula": "Rb3Hg2NiF9", "space_group": "P-3m1", "property": "relaxed structure and formation energy", "method": {"name": "r²SCAN+U (U = 2.4 eV on Ni)", "program": "dft", "known_error": "On oxides and halides with a U in our tests, it missed measured formation enthalpies by 0.03 eV per atom and volumes by 1% on average. Its competing phases and elements may have used any of our builds. Put on one zero, their energies agreed within 0.13 meV per atom in nine of ten, but about one magnetic run in fifty ended in another state."}, "notes": ["A learned potential took the relaxation's first steps, and DFT finished it. No distortion of lower symmetry was looked for, except any that an order of spins or orbitals brings, so the crystal may be unstable against one.", "The values with spin–orbit coupling rest on a further run, with no atom moved and the spins started along c. All the others leave it out.", "The hull is built from a list of measured and predicted phases of these elements, in the same method. Most of those were relaxed by a learned potential and then loosely by DFT, which in a few left the potential's cell as it was.", "The energies of the metals with a U, and of O₂, F₂ and Cl₂, each have a shift that is fitted to measured formation enthalpies.", "In our tests on fluorides of Cr and Co, the method favoured the metal's higher valence by about 0.2 eV per metal atom, which bears on the energy above the hull.", "A label such as Rb1 counts that element's sites, in the structure's order.", "The formation energy is relative to bcc Rb, solid Hg, Ni's fitted energy and F₂'s fitted energy.", "Our list of phases has no other structure of this formula, so none was compared.", "Its gap is called direct or indirect in the zone of the magnetic cell, which is twice as large as the crystal's primitive cell and folds its bands.", "In our tests on five chlorides and bromides, the gap in r²SCAN with a U was up to 1.5 eV too narrow. We have tested no fluoride, whose gap may be several eV too narrow.", "r²SCAN+U can choose the wrong magnetic order, or give one to a crystal that really has none."], "structure": {"cell": {"a": 6.171, "c": 7.591}, "sites": [["Rb", "1a", 0, 0, 0], ["Rb", "2d", "1/3", "2/3", 0.3314], ["Hg", "2d", "1/3", "2/3", 0.8145], ["Ni", "1b", 0, 0, 0.5], ["F", "3e", 0.5, 0, 0], ["F", "6i", 0.154, 0.846, 0.6515]], "relaxed_in": "r²SCAN+U (U = 2.4 eV on Ni)", "before_relaxation": {"source": "a calculated one from the Alexandria database", "space_group": "P-3m1", "cell": {"a": 6.277, "c": 7.717}, "sites": [["Rb", "1a", 0, 0, 0], ["Rb", "2d", "1/3", "2/3", 0.3301], ["Hg", "2d", "1/3", "2/3", 0.8145], ["Ni", "1b", 0, 0, 0.5], ["F", "3e", 0.5, 0, 0], ["F", "6i", 0.1538, 0.8462, 0.6512]]}}, "values": {"formation_energy_eV_per_atom": -2.338, "energy_above_hull_meV_per_atom": 5, "band_gap_eV": 1.81, "gap_is_direct": false, "least_direct_gap_eV": 2.19, "density_g_per_cm3": 5.88, "volume_Å3_per_atom": 16.69, "magnetic_order": "antiferromagnetic", "kind_of_order_is_decided_in_this_method": true, "net_moment_μB_per_formula_unit": 0.0, "formation_energy_with_spin_orbit_eV_per_atom": -2.331, "band_gap_with_spin_orbit_eV": 1.74, "dimensions_of_bonding": 3, "is_polar": false, "nearest_neighbours_Å": {"Ni–F": 2.01, "Hg–F": 2.27, "Rb–F": 3.08}, "neighbours": {"Rb1": "12 F (6 at 3.09 and 6 at 3.12 Å) [RbF₁₂ cuboctahedron]", "Rb2": "12 F (3 at 3.08, 6 at 3.09 and 3 at 3.10 Å) [RbF₁₂ cuboctahedron]", "Hg": "6 F (3 at 2.27 and 3 at 2.28 Å) [HgF₆ octahedron, angles 86 to 93°]", "Ni": "6 F at 2.01 Å [NiF₆ octahedron]", "F1": "2 Hg at 2.27 Å (180° apart) and 4 Rb (2 at 3.08 and 2 at 3.09 Å)", "F2": "1 Ni at 2.01 Å, 1 Hg at 2.28 Å (Ni–F–Hg 178°) and 4 Rb (2 at 3.09, 1 at 3.10 and 1 at 3.12 Å)"}, "shortest_distances_of_other_pairs_Å": {"Rb–Hg": 3.67, "Rb–Ni": 3.79}, "lowest_mixture_of_other_formulas": [{"formula": "Rb2HgNiF6", "space_group": "Fm-3m", "share_of_atoms": 0.667, "formation_energy_eV_per_atom": -2.422, "structure_is_from": "our own calculations"}, {"formula": "RbHgF3", "space_group": "Pnma", "share_of_atoms": 0.333, "formation_energy_eV_per_atom": -2.187, "structure_is_by_analogy": true}], "energy_above_that_mixture_meV_per_atom": 5}, "notes_on_the_results": {"notes": ["Through its 6 F, Hg shares corners with 3 Hg (Hg–F–Hg 180°) and 3 Ni. Through its 6 F, Ni shares corners with 6 Hg. That count leaves out Rb.", "The RbHgF₃ in the mixture lies 11 meV per atom below a measured form, which is in space group Pm-3m (COD 1527534).", "Occupations of the d shells' natural orbitals, out of 1 for each spin, with U = 2.4 eV on Ni: Ni, majority 1.00 × 3, 0.99 × 2 and minority 1.00 × 3, 0.10 × 2."]}, "run_times": {"relaxation_and_ground_state": ["The learned potential PET-OMat, first guess at the structure, which DFT may not use (15 atoms): 8 s on 4 vCPUs (AMD EPYC).", "r²SCAN+U single point, 6 runs: from 7 s (15 atoms, 36 k-points, light settings) to 35 s (15 atoms, 144 k-points, spin-polarised) on 4 vCPUs (Intel Xeon), summing to 1.9 min.", "r²SCAN+U single point, 3 runs (30 atoms, spin-polarised): from 5 s (18 k-points, light settings) to 16 s (72 k-points) on 16 vCPUs, summing to 36 s.", "r²SCAN+U relaxation (15 atoms, 36 k-points, spin-polarised, 5 steps): 9 s on 16 vCPUs (Intel Xeon).", "r²SCAN+U single point with band energies, 3 runs (30 atoms, spin-polarised): from 10 s (16 k-points, bands at 13 k-points) to 71 s (72 k-points, bands at 64 k-points) on 16 vCPUs, summing to 2.0 min.", "r²SCAN+U+SOC single point with band energies (30 atoms, 16 k-points, bands at 13 k-points): 79 s on 16 vCPUs (Intel Xeon).", "Together these used 73 vCPU-minutes."]}}